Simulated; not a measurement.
{"formula": "AgIn5Te4Se4", "space_group": "P-42m", "property": "relaxed structure and formation energy", "method": {"name": "r²SCAN+rVV10", "program": "dft", "known_error": "On compounds with a large volume per atom in our tests, it missed measured formation enthalpies by 0.06 eV per atom and volumes by 1.7% on average. Its competing phases and elements may have used one too. Put on one zero, their energies agreed within 0.13 meV per atom in nine of ten, but about one magnetic run in fifty ended in another state."}, "notes": ["A learned potential took the relaxation's first steps, and DFT finished it. No distortion of lower symmetry was looked for, except any that an order of spins or orbitals brings, so the crystal may be unstable against one.", "The values with spin–orbit coupling rest on a further run, with no atom moved. All the others leave it out.", "The hull is built from a list of measured and predicted phases of these elements, in the same method. Most of those were relaxed by a learned potential and then loosely by DFT, which in a few left the potential's cell as it was.", "In our tests the cohesive energies of 22 transition metals missed by 0.4 eV per atom on average, and a compound carries its elements' errors in proportion.", "A label such as In1 counts that element's sites, in the structure's order.", "The formation energy is relative to fcc Ag, fcc In, trigonal Te and trigonal Se.", "Our list of phases has no other structure of this formula, so none was compared.", "r²SCAN+rVV10 puts Cu's and Ag's filled d levels too high, so such a compound's gap is typically 0.6 to 1.1 eV too narrow, and can close."], "caution": "Some of these results are doubtful; see the notes after them.", "structure": {"cell": {"a": 6.08, "c": 11.983}, "sites": [["Ag", "1a", 0, 0, 0], ["In", "1b", 0.5, 0.5, 0.5], ["In", "4m", 0, 0.5, 0.2634], ["Te", "4n", 0.2735, 0.2735, 0.1215], ["Se", "4n", 0.2318, 0.2318, 0.6023]], "relaxed_in": "r²SCAN+rVV10", "before_relaxation": {"source": "a calculated one, made by putting other elements into a structure from the Materials Project or the Crystallography Open Database and relaxing it with the learned potential PET-OMat", "space_group": "P-42m", "cell": {"a": 6.169, "c": 12.476}, "sites": [["Ag", "1a", 0, 0, 0], ["In", "1b", 0.5, 0.5, 0.5], ["In", "4m", 0, 0.5, 0.2643], ["Te", "4n", 0.2686, 0.2686, 0.1255], ["Se", "4n", 0.2355, 0.2355, 0.6044]]}}, "values": {"formation_energy_eV_per_atom": -0.505, "energy_above_hull_meV_per_atom": 11, "cohesive_energy_eV_per_atom": 3.16, "band_gap_eV": 0.33, "gap_is_direct": false, "least_direct_gap_eV": 0.49, "density_g_per_cm3": 5.65, "volume_Å3_per_atom": 31.64, "magnetic_order": "none", "formation_energy_with_spin_orbit_eV_per_atom": -0.503, "band_gap_with_spin_orbit_eV": 0.34, "least_direct_gap_with_spin_orbit_eV": 0.37, "dimensions_of_bonding": 3, "is_polar": false, "nearest_neighbours_Å": {"In–Se": 2.61, "In–Te": 2.75, "Ag–Te": 2.77}, "neighbours": {"Ag": "4 Te at 2.77 Å [AgTe₄ tetrahedron, angles 106 to 116°]", "In1": "4 Se at 2.61 Å [InSe₄ tetrahedron, angles 103 to 124°]", "In2": "2 Se at 2.69 Å and 2 Te at 2.75 Å [InSe₂Te₂ tetrahedron, angles 104 to 113°]", "Te": "2 In at 2.75 Å and 1 Ag at 2.77 Å", "Se": "3 In (1 at 2.61 and 2 at 2.69 Å)"}, "lowest_mixture_of_other_formulas": [{"formula": "In2Se3", "space_group": "I4_1/amd", "share_of_atoms": 0.476, "formation_energy_eV_per_atom": -0.674, "structure_is_by_analogy": true}, {"formula": "AgIn5Te8", "space_group": "C2", "share_of_atoms": 0.333, "formation_energy_eV_per_atom": -0.401, "structure_is_from": "the Materials Project"}, {"formula": "AgInTe2", "space_group": "I-42d", "share_of_atoms": 0.191, "formation_energy_eV_per_atom": -0.325, "structure_is_from": "the Materials Project"}], "energy_above_that_mixture_meV_per_atom": 11}, "notes_on_the_results": {"notes": ["With a gap as narrow as this crystal's, r²SCAN+rVV10 can put the wrong valley lowest, as it does in Ge.", "Through its 4 Te, Ag shares corners with 8 In. Through its 4 Se, In1 shares corners with 8 In (In–Se–In 103°). Through its 2 Te and 2 Se, In2 shares corners with 2 Ag and 6 In (In–Se/Te–In 103 to 106°).", "No moments survive from a start with parallel spins.", "The band gap is indirect, from A to Γ. The least direct gap lies at Γ.", "Spin–orbit coupling changes the gap by at most a third, and on average narrows the direct gaps by under a third of the least one, so the bands are taken not to be inverted by it."]}, "run_times": {"relaxation_and_ground_state": ["The learned potential PET-MAD, first guess at the structure, which DFT may not use (14 atoms): 16 s on 4 vCPUs (AMD EPYC).", "r²SCAN+rVV10 single point, 6 runs (14 atoms): from 13 s (36 k-points, light settings) to 48 s (128 k-points) on 4 vCPUs (AMD EPYC), summing to 2.8 min.", "r²SCAN+rVV10 relaxation (14 atoms, 75 k-points, 5 steps): 18 s on 16 vCPUs (AMD EPYC).", "r²SCAN+rVV10 single point with band energies, 2 runs (14 atoms, 75 k-points): 12 s (bands at 13 k-points) and 27 s (bands at 59 k-points) on 16 vCPUs (AMD EPYC).", "r²SCAN+rVV10+SOC single point with band energies, 2 runs (14 atoms, 36 k-points): 32 s (bands at 11 k-points) and 38 s (with a search for the band edges over many further k-points) on 16 vCPUs (AMD EPYC).", "Together these used 46 vCPU-minutes."]}}